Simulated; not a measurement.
{"formula": "NiZn4", "space_group": "I4/m", "property": "electric field gradients and quadrupole couplings", "method": {"name": "r²SCAN", "program": "our DFT code", "known_error": "In our tests on 74 crystals, 83 quadrupole couplings of various elements lay typically 10% from the measured ones, and within 25% four times in five, though small ones can be far off."}, "notes": ["The gradients are for atoms at rest. Vzz is the tensor's principal value of largest size. A coupling is the size of eQVzz/h, for the isotope's tabulated quadrupole moment Q (Stone, IAEA, INDC(NDS)-0833, 2021).", "The gradient at Ni is less sure than the known error says. In our repeats of gradients over 0.3 × 10²¹ V/m² that passed our other checks, our DFT code's and VASP's sizes differed by over a quarter at 17 of 48 sites of Ni and 12 of 44 of Ir, against 4% of all others."], "caution": "Some of these results are doubtful; see the notes after them.", "structure": {"cell": {"a": 5.907, "c": 3.68}, "sites": [["Ni", "2a", 0, 0, 0], ["Zn", "8h", 0.2072, 0.3971, 0]], "relaxed_in": "r²SCAN", "starting_structure": "a calculated one from the Alexandria database"}, "values": {"sites": {"Ni": {"Vzz_1e21_V_per_m2": 0.24, "asymmetry": 0.0, "isotope": "61Ni", "quadrupole_coupling_size_MHz": 0.947, "highest_NQR_line_MHz": 0.473}, "Zn": {"Vzz_1e21_V_per_m2": 2.8, "asymmetry": 0.85, "Vzz_axis": "at right angles to c", "isotope": "67Zn", "quadrupole_coupling_size_MHz": 8.27, "highest_NQR_line_MHz": 2.24}}}, "ground_state": {"method": "r²SCAN", "program": "our DFT code", "energy_above_hull_meV_per_atom": 49, "magnetic_order": "none"}, "notes_on_the_results": {"notes": ["At Ni, a coarser mesh of k-points may change the gradient by up to a quarter, or by 0.04 × 10²¹ V/m² where it is small.", "Where the asymmetry is near 1, Vzz's sign and axis say little."]}, "run_times": {"this_property": ["Our DFT code, r²SCAN single point with electric field gradients (5 atoms, 6,000 k-points): 15 s on 16 vCPUs (AMD EPYC).", "Our DFT code, r²SCAN single point with electric field gradients (5 atoms, 2,916 k-points): 21 s on 4 vCPUs (AMD EPYC).", "Together these used 5.4 vCPU-minutes."]}}